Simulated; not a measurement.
{"formula": "FeCoNiZn", "space_group": "F-43m", "property": "Bader charges", "method": {"name": "r²SCAN, with Bader's analysis of the density", "program": "our DFT code", "known_error": "In our tests on over 100 crystals, our DFT code's and VASP's mean charges of an element differed by 0.01 e in the median, and by about 0.3 e at most, in perchlorates, where our DFT code's match a calculation with all the electrons."}, "notes": ["A Bader charge is not an oxidation state: in a salt it's usually smaller, and in an alloy it also counts how the atoms share the space.", "Our own script averages the atoms' charges, and gives any maximum of the density on a bond between two like atoms of a non-metal or metalloid to those atoms.", "Electrons between the atoms, as in an electride, count as an atom's unless the density has a maximum there.", "The remaining notes are on the crystal's structure and ground state.", "r²SCAN puts the magnetic metals Cr, Fe and Co too low in energy beside many of their compounds, so one that has been made can seem unstable, most of all where that element is among its competing phases.", "r²SCAN can give a metal moments that are too large, or that the real one lacks, and can choose the wrong order."], "structure": {"cell": {"a": 5.685}, "sites": [["Fe", "4a", 0, 0, 0], ["Co", "4c", 0.25, 0.25, 0.25], ["Ni", "4d", 0.75, 0.75, 0.75], ["Zn", "4b", 0.5, 0.5, 0.5]], "relaxed_in": "r²SCAN", "starting_structure": "a calculated one from the Open Quantum Materials Database"}, "values": {"mean_charges_e": {"Fe": 0.36, "Co": -0.15, "Ni": -0.37, "Zn": 0.16}, "mean_basin_volumes_Å3": {"Fe": 10.9, "Co": 11.8, "Ni": 12.2, "Zn": 11.0}}, "ground_state": {"method": "r²SCAN", "program": "our DFT code", "energy_above_hull_meV_per_atom": 78, "magnetic_order": "ferromagnetic"}, "run_times": {"this_property": ["Our DFT code, r²SCAN single point with Bader charges (4 atoms, 17×17×17 k-mesh, spin-polarised): 93 s on 4 vCPUs (Intel Xeon)."]}}